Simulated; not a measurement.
{"property": "adsorption energy", "adsorbate": "GeH4", "adsorbate_name": "germane", "adsorbate_formula": "H4Ge", "surface": "Mo(110), with half a layer of O in threefold hollows (2×1)", "series": ["Adsorption of the hydrides of Ge, As, Se and Br on Mo(110), with half a layer of O in threefold hollows (2×1), changing the element", "Adsorption of the compounds MH4 on Mo(110), with half a layer of O in threefold hollows (2×1), changing the central atom M", "Adsorption of GeH4 on metals with adsorbed O, changing the metal, with its usual cover of O", "Adsorption of GeH4 on the metals, nitrides and oxides that meet in selective deposition, changing the surface"], "definition": "The energy of the slab with one adsorbate, less those of the relaxed clean slab and the free adsorbate, so that a negative one means binding. It has no zero-point, thermal or spin–orbit term.", "method": "Plane-wave PAW DFT, with a dipole correction and Gaussian smearing of 0.2 eV, extrapolated to none. r²SCAN+rVV10 relaxed the slabs at a cutoff of 570 eV with a Γ-centred 3×3 mesh. rev-vdW-DF2, vdW-DF2 and RPBE each relaxed the lowest structure and its references again, with no search of its own (so a looser form may be lower in it) and with the slab scaled to its own lattice, at 510 eV (570 for vdW-DF2). The free adsorbate is in a box, at Γ with 0.01 eV of smearing. The DFT code's cutoffs are the middle of a smooth edge, and its single points have its search for lower electronic states. The slab's runs have no spin.", "slab": "The slab was cut from the bulk crystal, with 4 atomic layers. The lowest 2 are held at the bulk's places. Its cell has 64 Mo and 8 O, and one adsorbate on one side, which is 0.89 per nm².", "search": "The learned potential PET-MAD with D3 and another learned potential proposed poses from 208 starts and 48 further moves. DFT took a few steps in 12 trials, and went on to relax 7. The search was for the whole molecule, and didn't look for its reactions, whose products may lie much lower. Starts were put in contact, so a barrier may lie between the gas and a structure here.", "known_errors": "This sort of face wasn't checked against measurements. On others r²SCAN+rVV10 mostly bound small adsorbates too strongly, with mean errors of 23% for atoms, radicals and CO on bare metals, 31% for other molecules there and 41% on bare conducting compounds. Against the RPA on its own structures, on Cu, Ru, Mo and TiN, r²SCAN+rVV10 bound molecules more strongly by 0.42 eV on average (44%, in 38 cases), and atoms and radicals by 0.45 eV (12%, in 17). rev-vdW-DF2 did so by 21% and 13%. In 70 random cases, two searches that were at least as thorough as this one differed by over 0.05 eV in five (by up to 1.2 eV, or about 50%), and in a sixth only one of them found a minimum with the molecule whole. So a lower structure is missed in a few per cent or more. In 25 cases, 1.3 to 2 times the area moved the energy by 0.02 eV on average (1%), and 0.19 at most. On ten metallic faces two more held layers moved CO's and O's energies by 0.06 eV on average (2%), and by 0.13 at most.", "notes": ["The pattern of O is borrowed from W(110)."], "adsorption_energy_eV": {"r²SCAN+rVV10": -0.48, "rev-vdW-DF2": -0.41, "vdW-DF2": -0.27, "RPBE": -0.02}, "agreement": "The 4 functionals agree on the sign. They span 0.46 eV, or 96% of r²SCAN+rVV10's value.", "lower_product_from_another_start": {"about": "So in r²SCAN+rVV10 the whole adsorbate is at best metastable. The barrier to this wasn't calculated and may be high, and other products may lie lower.", "binding": "It is split into GeH3 (bonded to the surface's Mo) and H (bonded to the surface's Mo). Within the adsorbate 1 Ge–H bond opened.", "energy_from_the_same_zero_eV": {"r²SCAN+rVV10": -1.47, "rev-vdW-DF2": -1.31, "vdW-DF2": -0.57, "RPBE": -0.55}}, "in_r²SCAN+rVV10": {"geometry": {"about": "A bond here is a distance within 0.4 Å of the sum of two covalent radii, or 0.3 Å with H.", "binding": "1 of its H is bonded to 1 Mo of the surface.", "bonds_to_the_surface": {"adsorbate H (which had bonds to 1 Ge) to surface Mo (which had 1 O among its neighbours)": {"ang": [1.98], "bond_index_ICOBI": [0.15]}}, "height_of_its_lowest_Ge_over_the_outermost_O_ang": 2.09, "its_most_changed_bonds_free_and_adsorbed_ang": {"Ge–H": [[1.519, 1.616], [1.519, 1.513], [1.519, 1.516], [1.52, 1.52]]}, "largest_move_in_the_slab_but_for_H_ang": {"Mo": 0.09}, "shortest_distance_to_its_periodic_images_ang": 8.43}, "parts_of_the_energy_eV": {"straining_the_slab": 0.08, "straining_the_adsorbate": 0.13, "joining_the_two_in_those_shapes": -0.69}, "rVV10's_term_within_the_whole_eV": -0.25, "bader_charges_e": {"net_on_the_adsorbate's_atoms": 0.04, "at_its_closest_bonds_before_and_after": {"adsorbate H (which had bonds to 1 Ge)": [-0.33, -0.42], "surface Mo (which had 1 O among its neighbours)": [0.37, 0.43]}}, "dipole_of_the_free_adsorbate_debye": 0.0, "work_function_clean_and_covered_eV": [5.17, 4.61], "d_band_centre_of_the_clean_site_from_the_fermi_level_eV": {"Mo": -0.37}, "vibrations": {"about": "Harmonic and unscaled. The slab is fixed. Modes against the surface are rough, and those under 100 cm⁻¹ aren't listed.", "free_per_cm": [2177, 2176, 2176, 2163, 942, 941, 822, 820, 820], "adsorbed_per_cm": [2207, 2190, 2158, 1631, 1048, 876, 857, 743, 704, 421, 245, 128], "change_of_zero_point_energy_on_adsorption_eV": 0.02}, "structure": {"about": "In Å, from the slab's nearest atom, with z along the outward normal.", "cell_ang": [[10.891, 0.0, 0.0], [-3.63, 10.268, 0.0], [0.0, 0.0, 25.0]], "adsorbate": ["Ge -0.44 -0.14 3.19", "H -0.12 1.25 3.70", "H 0.75 -1.07 3.17", "H -1.01 0.13 1.70", "H -1.66 -0.76 3.86"], "nearest_atoms_of_the_slab": ["Mo 0.00 0.00 0.00", "Mo -2.61 -0.07 -0.04", "O 2.35 -1.70 1.11", "O 1.50 0.90 1.13", "O -3.11 -1.71 1.10", "Mo -0.89 2.62 -0.11", "O -4.01 0.87 1.10", "Mo -1.68 -2.65 -0.02", "O 0.52 3.43 1.10", "Mo 0.92 -2.53 -0.08", "Mo -3.49 2.50 -0.02"]}}, "as_the_other_functionals_relaxed_it": {"rev-vdW-DF2": {"lattice_longer_by_percent": 0.1, "bond_from_its_H_to_Mo_ang": 1.99}, "vdW-DF2": {"lattice_longer_by_percent": 2.7, "binding": "Its H is near enough to the surface's Mo for a long or partial bond.", "distance_from_its_H_to_Mo_ang": 2.24}, "RPBE": {"lattice_longer_by_percent": 1.0, "binding": "No atom of it is within bonding distance of the surface, and it has no ordinary hydrogen bond.", "distance_from_its_Ge_to_O_ang": 4.3}}, "orbital_levels_from_the_vacuum_eV": {"about": "An empty level within 1.2 eV of the vacuum is left out.", "r²SCAN+rVV10": {"free_adsorbate": {"highest_filled": -8.66}}}, "runs_below": "They are those on the slab with its adsorbate, and any that ran out of memory. The references' had like inputs, and are left out with their warnings. The first steps were stopped after six on purpose, which the DFT code can call a failure.", "run_times": ["relaxations with a learned potential, and not DFT (77 atoms): 23 s on one shared H100.", "search for poses with the learned potential PET-MAD-S 1.6.0 and D3 (77 atoms): 737 s on 16 vCPUs (AMD EPYC).", "r²SCAN+rVV10 first steps from several poses in the DFT code, 4 runs (77 atoms): 820 to 1,767 s each on 8 vCPUs (AMD EPYC, Intel Xeon).", "r²SCAN+rVV10 relaxation, 6 runs (77 atoms): 429 to 1,925 s each on 8 vCPUs (AMD EPYC, Intel Xeon).", "r²SCAN+rVV10 forces at displaced structures, for vibrations, in the DFT code (77 atoms): 5,561 s on 8 vCPUs (AMD EPYC).", "run in the DFT code that needed more memory, 2 runs: 453 to 611 s each on 8 vCPUs (AMD EPYC, Intel Xeon).", "r²SCAN+rVV10 single point (77 atoms): 573 s on 16 vCPUs (AMD EPYC).", "r²SCAN+rVV10 single point, 2 runs (77 atoms): 424 to 522 s each on 8 vCPUs (AMD EPYC, Intel Xeon).", "rev-vdW-DF2 relaxation, 2 runs (77 atoms): 233 to 252 s each on 8 vCPUs (AMD EPYC).", "rev-vdW-DF2 single point, 2 runs (77 atoms): 75 to 288 s each on 8 vCPUs (AMD EPYC, Intel Xeon).", "vdW-DF2 relaxation, 2 runs (77 atoms): 346 to 494 s each on 8 vCPUs (AMD EPYC).", "vdW-DF2 single point, 2 runs (77 atoms): 89 to 134 s each on 8 vCPUs (AMD EPYC).", "RPBE relaxation, 2 runs (77 atoms): 390 to 884 s each on 8 vCPUs (AMD EPYC).", "RPBE single point, 2 runs (77 atoms): 97 to 237 s each on 8 vCPUs (Intel Xeon)."]}